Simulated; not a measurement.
{"series": "Ions by the loss of X from GeEtX2, in the gas", "what_changes": "the ligand X", "about": "These values are gathered from the members' own records, and the series may have further members that aren't given here. A pair of members is compared in the methods that have both. The methods disagree on it if two put it in opposite orders, each by more than any stated margin, and it's otherwise too close to tell if one is within that margin. Signs are counted likewise. A percentage is null where the mean size is within the margin. Agreement between methods doesn't show that they're right.", "quantities": [{"quantity": "the threshold at 0 K of dissociative attachment, with the electron on what is lost, in eV", "methods_and_checks": ["A threshold is the least energy that an electron has to bring for the parts at rest, with no barrier or resonance calculated, and a negative one means that the step gives out energy. Single points in PySCF, in a triple-zeta basis with diffuse functions (quadruple zeta for CCSD(T)), on ωB97X-D3(BJ) structures, with a shared spin–orbit shift and, unless the value is vertical, zero-point energy. A member may never have been made. Each ion has the lowest form that any start reached. Other isomers weren't searched for, and may lie lower. Thresholds of attachment aren't checked against measurements."], "members": [{"member": "e⁻ + GeH2Et → GeHEt + H⁻ (X = H)", "ωB97M-V": 1.55, "PBE0-D3(BJ)": 1.81, "r²SCAN-D4": 1.85, "B2GP-PLYP-D3(BJ)": 1.84, "CCSD(T)": 1.67}, {"member": "e⁻ + GeMe2Et → GeMeEt + CH3⁻ (X = Me)", "ωB97M-V": 1.96, "PBE0-D3(BJ)": 2.2, "r²SCAN-D4": 2.19, "B2GP-PLYP-D3(BJ)": 2.1, "CCSD(T)": 2.01}, {"member": "e⁻ + GeEtCl2 → GeEtCl + Cl⁻ (X = Cl)", "ωB97M-V": -0.94, "PBE0-D3(BJ)": -0.72, "r²SCAN-D4": -0.66, "B2GP-PLYP-D3(BJ)": -0.83, "CCSD(T)": -0.89}], "agreement": {"margin": 0.05, "all methods": {"on_each_member's_sign": {"agree": 3, "disagree": 0}, "on_each_pair's_order": {"agree": 3, "disagree": 0}}, "PBE0-D3(BJ) against ωB97M-V": {"on_each_member's_sign": {"agree": 3, "disagree": 0}, "on_each_pair's_order": {"agree": 3, "disagree": 0}, "mean_difference": 0.24, "mean_absolute_difference_as_percent_of_the_mean_size": 16.2, "mean_absolute_difference_in_changes_between_members_as_percent_of_their_mean_size": 1.4}, "r²SCAN-D4 against ωB97M-V": {"on_each_member's_sign": {"agree": 3, "disagree": 0}, "on_each_pair's_order": {"agree": 3, "disagree": 0}, "mean_difference": 0.27, "mean_absolute_difference_as_percent_of_the_mean_size": 18.2, "mean_absolute_difference_in_changes_between_members_as_percent_of_their_mean_size": 2.4}, "B2GP-PLYP-D3(BJ) against ωB97M-V": {"on_each_member's_sign": {"agree": 3, "disagree": 0}, "on_each_pair's_order": {"agree": 3, "disagree": 0}, "mean_difference": 0.18, "mean_absolute_difference_as_percent_of_the_mean_size": 12.1, "mean_absolute_difference_in_changes_between_members_as_percent_of_their_mean_size": 6.2}, "CCSD(T) against ωB97M-V": {"on_each_member's_sign": {"agree": 3, "disagree": 0}, "on_each_pair's_order": {"agree": 3, "disagree": 0}, "mean_difference": 0.0733, "mean_absolute_difference_as_percent_of_the_mean_size": 4.9, "mean_absolute_difference_in_changes_between_members_as_percent_of_their_mean_size": 2.4}}}, {"quantity": "the threshold at 0 K of dissociative ionisation, in eV", "methods_and_checks": ["A threshold is the least energy that an electron has to bring for the parts at rest, with no barrier or resonance calculated, and a negative one means that the step gives out energy. Single points in PySCF, in a triple-zeta basis with diffuse functions (quadruple zeta for CCSD(T)), on ωB97X-D3(BJ) structures, with a shared spin–orbit shift and, unless the value is vertical, zero-point energy. A member may never have been made. Each ion has the lowest form that any start reached. Other isomers weren't searched for, and may lie lower. The check that follows covers only the members that are marked as within it. On 16 measured thresholds of dissociative ionisation (of halomethanes, three hydrides and three carbonyls), ωB97M-V is off by a mean of 0.25 eV (2.1%), which passes the limit of 3% that was set beforehand, as do its trends."], "members": [{"member": "e⁻ + GeH2Et → GeHEt⁺ + H + 2 e⁻ (X = H)", "ωB97M-V": 10.47, "PBE0-D3(BJ)": 10.45, "r²SCAN-D4": 10.57, "B2GP-PLYP-D3(BJ)": 10.46, "CCSD(T)": 10.66}, {"member": "e⁻ + GeMe2Et → GeMeEt⁺ + CH3 + 2 e⁻ (X = Me)", "ωB97M-V": 9.71, "PBE0-D3(BJ)": 9.7, "r²SCAN-D4": 9.62, "B2GP-PLYP-D3(BJ)": 9.7, "CCSD(T)": 9.88}, {"member": "e⁻ + GeEtCl2 → GeEtCl⁺ + Cl + 2 e⁻ (X = Cl)", "ωB97M-V": 11.11, "PBE0-D3(BJ)": 11.12, "r²SCAN-D4": 11.18, "B2GP-PLYP-D3(BJ)": 11.1, "CCSD(T)": 11.19}], "agreement": {"margin": 0.05, "all methods": {"on_each_member's_sign": {"agree": 3, "disagree": 0}, "on_each_pair's_order": {"agree": 3, "disagree": 0}}, "PBE0-D3(BJ) against ωB97M-V": {"on_each_member's_sign": {"agree": 3, "disagree": 0}, "on_each_pair's_order": {"agree": 3, "disagree": 0}, "mean_difference": -0.00667, "mean_absolute_difference_as_percent_of_the_mean_size": 0.1, "mean_absolute_difference_in_changes_between_members_as_percent_of_their_mean_size": 2.1}, "r²SCAN-D4 against ωB97M-V": {"on_each_member's_sign": {"agree": 3, "disagree": 0}, "on_each_pair's_order": {"agree": 3, "disagree": 0}, "mean_difference": 0.0267, "mean_absolute_difference_as_percent_of_the_mean_size": 0.8, "mean_absolute_difference_in_changes_between_members_as_percent_of_their_mean_size": 13.6}, "B2GP-PLYP-D3(BJ) against ωB97M-V": {"on_each_member's_sign": {"agree": 3, "disagree": 0}, "on_each_pair's_order": {"agree": 3, "disagree": 0}, "mean_difference": -0.01, "mean_absolute_difference_as_percent_of_the_mean_size": 0.1, "mean_absolute_difference_in_changes_between_members_as_percent_of_their_mean_size": 0.0}, "CCSD(T) against ωB97M-V": {"on_each_member's_sign": {"agree": 3, "disagree": 0}, "on_each_pair's_order": {"agree": 3, "disagree": 0}, "mean_difference": 0.147, "mean_absolute_difference_as_percent_of_the_mean_size": 1.4, "mean_absolute_difference_in_changes_between_members_as_percent_of_their_mean_size": 7.9}}}, {"quantity": "the threshold at 0 K of dissociative attachment, with the electron on what remains, in eV", "methods_and_checks": ["A threshold is the least energy that an electron has to bring for the parts at rest, with no barrier or resonance calculated, and a negative one means that the step gives out energy. Single points in PySCF, in a triple-zeta basis with diffuse functions (quadruple zeta for CCSD(T)), on ωB97X-D3(BJ) structures, with a shared spin–orbit shift and, unless the value is vertical, zero-point energy. A member may never have been made. Each ion has the lowest form that any start reached. Other isomers weren't searched for, and may lie lower. Thresholds of attachment aren't checked against measurements."], "members": [{"member": "e⁻ + GeH2Et → GeHEt⁻ + H (X = H)", "ωB97M-V": 1.56, "PBE0-D3(BJ)": 1.51, "r²SCAN-D4": 1.52, "B2GP-PLYP-D3(BJ)": 1.56, "CCSD(T)": 1.56}, {"member": "e⁻ + GeMe2Et → GeMeEt⁻ + CH3 (X = Me)", "ωB97M-V": 1.5, "PBE0-D3(BJ)": 1.5, "r²SCAN-D4": 1.31, "B2GP-PLYP-D3(BJ)": 1.5, "CCSD(T)": 1.47}, {"member": "e⁻ + GeEtCl2 → GeEtCl⁻ + Cl (X = Cl)", "ωB97M-V": 1.62, "PBE0-D3(BJ)": 1.7, "r²SCAN-D4": 1.72, "B2GP-PLYP-D3(BJ)": 1.64, "CCSD(T)": 1.56}], "agreement": {"margin": 0.05, "all methods": {"on_each_member's_sign": {"agree": 3, "disagree": 0}, "on_each_pair's_order": {"agree": 1, "disagree": 0, "too_close_to_tell": 2}}, "PBE0-D3(BJ) against ωB97M-V": {"on_each_member's_sign": {"agree": 3, "disagree": 0}, "on_each_pair's_order": {"agree": 2, "disagree": 0, "too_close_to_tell": 1}, "mean_difference": 0.01, "mean_absolute_difference_as_percent_of_the_mean_size": 2.8, "mean_absolute_difference_in_changes_between_members_as_percent_of_their_mean_size": 108.3}, "r²SCAN-D4 against ωB97M-V": {"on_each_member's_sign": {"agree": 3, "disagree": 0}, "on_each_pair's_order": {"agree": 3, "disagree": 0}, "mean_difference": -0.0433, "mean_absolute_difference_as_percent_of_the_mean_size": 7.1, "mean_absolute_difference_in_changes_between_members_as_percent_of_their_mean_size": 241.7}, "B2GP-PLYP-D3(BJ) against ωB97M-V": {"on_each_member's_sign": {"agree": 3, "disagree": 0}, "on_each_pair's_order": {"agree": 3, "disagree": 0}, "mean_difference": 0.00667, "mean_absolute_difference_as_percent_of_the_mean_size": 0.4, "mean_absolute_difference_in_changes_between_members_as_percent_of_their_mean_size": 16.7}, "CCSD(T) against ωB97M-V": {"on_each_member's_sign": {"agree": 3, "disagree": 0}, "on_each_pair's_order": {"agree": 2, "disagree": 0, "too_close_to_tell": 1}, "mean_difference": -0.03, "mean_absolute_difference_as_percent_of_the_mean_size": 1.9, "mean_absolute_difference_in_changes_between_members_as_percent_of_their_mean_size": 50.0}}}]}